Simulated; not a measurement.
{"formula": "Ca4HfNb3N8", "space_group": "R-3m", "property": "plasma frequency and Fermi velocity", "method": {"name": "r²SCAN", "program": "The DFT code and BoltzTraP2 26.3.1", "known_error": "In our tests on 28 metals, its plasma frequencies missed the measured ones by 13% in the median and were mostly too high, most of all in the magnets Fe and FeSn, at 1.7 and 2.6 times the measured."}, "notes": ["BoltzTraP2 interpolated the bands from 146 irreducible k-points. The sums over the Fermi surface are at 300 K, without spin–orbit coupling. The plasma frequency is Drude's, unscreened. All electrons are taken to have one mean free path λ, which isn't calculated. Correlations that make electrons heavier are left out."], "structure": {"cell": {"a": 6.397, "c": 16.655}, "sites": [["Ca", "3a", 0, 0, 0], ["Ca", "9e", 0.5, 0, 0], ["Hf", "3b", 0, 0, 0.5], ["Nb", "9d", 0.5, 0, 0.5], ["N", "6c", 0, 0, 0.2383], ["N", "18h", 0.1646, 0.8354, 0.0956]], "relaxed_in": "r²SCAN", "starting_structure": "a calculated one from the Alexandria database"}, "values": {"plasma_frequency_eV": 4.16, "rms_fermi_velocity_1e5_m_per_s": 5.23, "resistivity_times_mean_free_path_1e-16_ohm_m2": 15.7, "lowest_plasma_frequency_eV": 3.2, "highest_plasma_frequency_eV": 4.57, "resistivity_times_mean_free_path_along_best_axis_1e-16_ohm_m2": 13.2, "resistivity_times_mean_free_path_along_worst_axis_1e-16_ohm_m2": 25.2}, "ground_state": {"method": "r²SCAN", "program": "dft", "energy_above_hull_meV_per_atom": 19, "magnetic_order": "none"}, "notes_on_the_results": {"notes": ["The plasma frequency is 4.57 eV in the ab plane and 3.20 along c, with a root mean square of 4.16. On their own k-mesh, these sums have 0.30 states per eV and atom at the Fermi level.", "The resistivity times λ is 13.2 × 10⁻¹⁶ Ω m² in the ab plane and 25.2 along c, with a harmonic mean of 15.7."]}, "run_times": {"this_property": ["r²SCAN single point with band energies, 3 runs (16 atoms, 6×6×6 k-mesh): from 11 s (bands at 49 k-points) to 23 s (bands at 320 k-points) on 16 vCPUs (AMD EPYC), summing to 47 s.", "BoltzTraP2, band interpolation and Boltzmann transport, 2 runs (16 atoms, 5 bands): 4 s (49 irreducible k-points) and 4 s (146 irreducible k-points) on 4 vCPUs (AMD EPYC).", "Together these used 13 vCPU-minutes."]}}